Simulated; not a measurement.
{"formula": "BaSrNF", "space_group": "R3m", "property": "Seebeck coefficient against doping and temperature", "of": {"carriers": "electrons"}, "method": {"name": "Boltzmann equation at a constant relaxation time, on HSE06's bands with spin–orbit coupling, as our own script fitted them to its levels and r²SCAN's", "program": "The DFT code and BoltzTraP2 26.3.1", "known_error": "In our only tests with gaps over 1 eV in r²SCAN, on three oxides and TiCoSb, whose gaps reach 2.2 eV, it fell short of all 14 measured coefficients, typically by a third."}, "notes": ["BoltzTraP2 interpolated the bands from 155 k-points that symmetry leaves distinct, and misses further points near the edges by about 2 meV.", "Each mass is that of one parabolic band with as many electrons and the same conductivity or Seebeck coefficient.", "The values without an axis are for grains of all orientations side by side.", "While one sign of carrier conducts, the coefficient depends on how the relaxation time changes with energy, and not on its length. The second set of values has scattering in proportion to the density of states, which in doped crystals missed measurements by more, nearly always falling short, and sometimes had the wrong sign.", "Doping only moves the Fermi level in the static crystal's bands, which is crude at 10²¹ per cm³. Phonon drag and polarons are left out, and whether the crystal can be so doped or so heated isn't calculated.", "The remaining notes are on the crystal's structure and ground state.", "The gap in r²SCAN is typically 20 to 30% too narrow, by our tests."], "caution": "Some of these results are doubtful; see the notes after them.", "values": {"net_doping_per_cm3": [1e+18, 1e+19, 1e+20, 1e+21], "seebeck_coefficient_microvolt_per_K": {"300 K": [-375, -190, -105, -52], "600 K": [-534, -344, -201, -98], "900 K": [-648, -452, -276, -136]}, "seebeck_coefficient_with_scattering_by_density_of_states_microvolt_per_K": {"300 K": [-319, -136, 16, -24], "600 K": [-414, -220, -53, -33], "900 K": [-493, -297, -118, -43]}, "seebeck_coefficient_by_axis_microvolt_per_K": {"a": {"300 K": [-375, -190, -103, -52], "600 K": [-532, -342, -200, -99], "900 K": [-647, -452, -276, -138]}, "c": {"300 K": [-376, -192, -111, -51], "600 K": [-540, -350, -206, -95], "900 K": [-650, -454, -276, -129]}}, "conductivity_over_relaxation_time_1e18_per_ohm_m_s": {"300 K": [0.073, 0.72, 5.8, 39], "600 K": [0.06, 0.59, 5.1, 38], "900 K": [0.048, 0.48, 4.5, 37]}, "conductivity_over_relaxation_time_by_axis_1e18_per_ohm_m_s": {"a": {"300 K": [0.083, 0.82, 6.6, 43], "600 K": [0.067, 0.66, 5.7, 42], "900 K": [0.054, 0.54, 5.0, 41]}, "c": {"300 K": [0.053, 0.52, 4.4, 31], "600 K": [0.044, 0.44, 3.9, 30], "900 K": [0.037, 0.36, 3.4, 28]}}, "fermi_level_above_the_conduction_band_bottom_eV": {"300 K": [-0.05, 0.03, 0.15, 0.33], "600 K": [-0.17, -0.04, 0.1, 0.31], "900 K": [-0.33, -0.15, 0.04, 0.29]}, "conductivity_mass_in_electron_masses": {"300 K": [0.39, 0.39, 0.48, 0.71], "600 K": [0.47, 0.48, 0.55, 0.73], "900 K": [0.58, 0.59, 0.63, 0.77]}, "seebeck_mass_in_electron_masses": {"300 K": [0.4, 0.41, 0.82, 1.8], "600 K": [0.69, 0.72, 1.0, 1.8], "900 K": [1.1, 1.1, 1.3, 1.8]}, "highest_power_factor_over_relaxation_time_1e10_W_per_m_K2_s": {"300 K": 12, "600 K": 37, "900 K": 68}, "doping_at_that_power_factor_per_cm3": {"300 K": 5e+20, "600 K": 9e+20, "900 K": 1e+21}, "seebeck_coefficient_at_that_power_factor_microvolt_per_K": {"300 K": -74, "600 K": -105, "900 K": -136}, "with_a_coefficient_of_at_least_100_microvolt_per_K": {"highest_power_factor_over_relaxation_time_1e10_W_per_m_K2_s": {"300 K": 9.0}, "doping_at_that_power_factor_per_cm3": {"300 K": 2e+20}, "seebeck_coefficient_at_that_power_factor_microvolt_per_K": {"300 K": -100}}, "gap_of_these_bands_eV": 2.79}, "structure": {"cell": {"a": 3.795, "c": 19.904}, "sites": [["Ba", "3a", 0, 0, 0], ["Sr", "3a", 0, 0, 0.1864], ["N", "3a", 0, 0, 0.5921], ["F", "3a", 0, 0, 0.776]], "relaxed_in": "r²SCAN", "starting_structure": "a calculated one from the Alexandria database"}, "ground_state": {"method": "r²SCAN", "program": "dft", "energy_above_hull_meV_per_atom": 16, "magnetic_order": "none"}, "notes_on_the_results": {"notes": ["The bands are r²SCAN's, corrected by a fit to HSE06's own levels at 58 k-points. Near the edges the fit misses a point that is left out of it by about 2 meV, on average.", "The bands have a gap of 2.79 eV, against a gap of 2.22 eV in r²SCAN with spin–orbit coupling.", "Within 0.3 eV of their bottom, the conduction bands have minima at Γ (one valley) and at the zone-boundary point k = (0, 0.5, 1) (3 valleys, 0.17 eV higher). Here k is in the reciprocal axes of the conventional cell. Valleys with a barrier of under 15 meV between them count as one.", "The highest power factor is sought among the dopings of 10¹⁷ to 10²¹ per cm³ that give the coefficient the carriers' own sign, and leave the Fermi level within 0.5 eV of the gap. At 900 K it is still rising at one of those limits. At 300 K its coefficient is under 100 μV/K in size, so the carriers' own conduction of heat would leave a poor thermoelectric."]}, "run_times": {"this_property": ["r²SCAN+SOC single point with band energies, 4 runs (4 atoms, 108 k-points): from 11 s (bands at 10 k-points) to 26 s (bands at 58 k-points) on 4 vCPUs (Intel Xeon), summing to 71 s.", "r²SCAN+SOC single point with band energies (4 atoms, 108 k-points, bands at 115 k-points): 21 s on 16 vCPUs (Intel Xeon).", "Gaussian-process model of a hybrid's correction to the bands, 3 runs: 1 to 2 s each on 4 vCPUs (AMD EPYC), summing to 5 s.", "HSE06+SOC single point with band energies, 2 runs (4 atoms, 64 k-points, light settings): 29 s (bands at 28 k-points) and 88 s (bands at 20 k-points) on 16 vCPUs.", "BoltzTraP2, band interpolation and Boltzmann transport (4 atoms, 8 bands, 155 irreducible k-points): 8 s on 4 vCPUs (AMD EPYC).", "BoltzTraP2, band interpolation and search for valleys (4 atoms, 8 bands, 155 irreducible k-points): 4 s on 4 vCPUs (AMD EPYC).", "Together these used 43 vCPU-minutes."]}}